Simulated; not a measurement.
{"formula": "CdS", "space_group": "Fm-3m", "property": "Seebeck coefficient against doping and temperature", "of": {"carriers": "electrons"}, "method": {"name": "Boltzmann equation at a constant relaxation time, on r²SCAN's bands with spin–orbit coupling", "program": "The DFT code and BoltzTraP2 26.3.1", "known_error": "In our tests on 18 doped crystals with gaps under 1 eV in r²SCAN, it missed 76 measured coefficients by 24 μV/K in the median, and nine in ten by under 100."}, "notes": ["BoltzTraP2 interpolated the bands from 462 k-points that symmetry leaves distinct, and misses further points near the edges by about 1 meV.", "Each mass is that of one parabolic band with as many electrons and the same conductivity or Seebeck coefficient. Those are of the electrons alone, and count the undoped crystal's own among them.", "While one sign of carrier conducts, the coefficient depends on how the relaxation time changes with energy, and not on its length. The second set of values has scattering in proportion to the density of states, which in doped crystals missed measurements by more, nearly always falling short, and sometimes had the wrong sign.", "The highest power factor is sought among the dopings of 10¹⁷ to 10²¹ per cm³ that give the coefficient the carriers' own sign, and leave the Fermi level within 0.5 eV of the gap.", "Doping only moves the Fermi level in the static crystal's bands, which is crude at 10²¹ per cm³. Phonon drag and polarons are left out, and whether the crystal can be so doped or so heated isn't calculated.", "The remaining notes are on the crystal's structure and ground state.", "A real form can lie above another if it is made at high pressure or temperature. DFT can also misrank two forms, as r²SCAN puts rutile above anatase, and hcp Co above bcc."], "caution": "Some of these results are doubtful; see the notes after them.", "values": {"net_doping_per_cm3": [1e+18, 1e+19, 1e+20, 1e+21], "seebeck_coefficient_microvolt_per_K": {"300 K": [-407, -216, -69, null], "600 K": [-480, -300, -126, null], "900 K": [-165, -315, -168, null]}, "seebeck_coefficient_with_scattering_by_density_of_states_microvolt_per_K": {"300 K": [-358, -173, -45, null], "600 K": [-446, -254, -90, null], "900 K": [-388, -298, -126, null]}, "conductivity_over_relaxation_time_1e18_per_ohm_m_s": {"300 K": [0.12, 1.2, 11, null], "600 K": [0.12, 1.2, 11, null], "900 K": [0.49, 1.2, 11, null]}, "undoped_seebeck_coefficient_microvolt_per_K": {"600 K": -162, "900 K": -96}, "undoped_seebeck_coefficient_with_scattering_by_density_of_states_microvolt_per_K": {"600 K": -596, "900 K": -399}, "undoped_conductivity_over_relaxation_time_1e18_per_ohm_m_s": {"600 K": 0.025, "900 K": 0.45}, "undoped_carriers_of_each_sign_per_cm3": {"600 K": 1.5e+17, "900 K": 2.8e+18}, "fermi_level_above_the_conduction_band_bottom_eV": {"300 K": [-0.06, 0.01, 0.15, null], "600 K": [-0.17, -0.04, 0.13, null], "900 K": [-0.21, -0.11, 0.11, null]}, "conductivity_mass_in_electron_masses": {"300 K": [0.24, 0.24, 0.25, null], "600 K": [0.24, 0.24, 0.25, null], "900 K": [0.25, 0.25, 0.25, null]}, "seebeck_mass_in_electron_masses": {"300 K": [0.51, 0.51, 0.51, null], "600 K": [0.51, 0.51, 0.52, null], "900 K": [0.52, 0.52, 0.52, null]}, "highest_power_factor_over_relaxation_time_1e10_W_per_m_K2_s": {"300 K": 6.5, "600 K": 18, "900 K": 32}, "doping_at_that_power_factor_per_cm3": {"300 K": 3e+19, "600 K": 9e+19, "900 K": 2e+20}, "seebeck_coefficient_at_that_power_factor_microvolt_per_K": {"300 K": -132, "600 K": -133, "900 K": -132}, "gap_of_these_bands_eV": 0.74}, "structure": {"cell": {"a": 5.453}, "sites": [["Cd", "4a", 0, 0, 0], ["S", "4b", 0.5, 0.5, 0.5]], "relaxed_in": "r²SCAN", "starting_structure": "a calculated one from the Materials Project"}, "ground_state": {"method": "r²SCAN", "program": "dft", "energy_above_hull_meV_per_atom": 80, "magnetic_order": "none"}, "notes_on_the_results": {"notes": ["The undoped crystal's own electrons and holes change the coefficient by 10 μV/K or more up to 10¹⁸ per cm³ at 600 K and up to 10¹⁹ at 900 K, and the second set's often at heavier doping and lower temperature too. Those values hang on the gap, and on giving electrons and holes the same relaxation time. r²SCAN usually makes a gap too narrow. HSE06 gives these bands a gap of 1.23 eV.", "The bands have a gap of 0.74 eV, against a gap of 0.75 eV without spin–orbit coupling.", "Within 0.3 eV of their bottom, the conduction bands have minima at X (3 valleys). Valleys with a barrier of under 15 meV between them count as one.", "The undoped values hang on the gap, and the coefficient above all on the assumption that electrons and holes have the same relaxation time. At 300 K the gap is too wide for the sums to give them.", "A null Seebeck coefficient at one doping is where the Fermi level would lie over 0.5 eV beyond the gap, which wasn't calculated.", "The remaining notes are on the crystal's structure and ground state.", "The crystal lies 80 meV per atom above another structure of this formula, a measured one (COD 1011054) in space group P6_3mc.", "At its size, the gap in r²SCAN is typically 20 to 40% too narrow, by our tests, and can be under half the real one."]}, "run_times": {"this_property": ["r²SCAN+SOC single point with band energies, 4 runs (2 atoms, 432 k-points): from 5 s (bands at 45 k-points) to 14 s (bands at 254 k-points) on 4 vCPUs (AMD EPYC), summing to 36 s.", "BoltzTraP2, band interpolation and Boltzmann transport (2 atoms, 4 bands, 462 irreducible k-points): 35 s on 4 vCPUs (AMD EPYC).", "BoltzTraP2, band interpolation and search for valleys (2 atoms, 4 bands, 462 irreducible k-points): 33 s on 4 vCPUs (AMD EPYC).", "Together these used 6.9 vCPU-minutes."]}}